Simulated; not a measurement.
{"reaction": "HfF3(OH) → HfF2(OH) + F", "what": "Loss of F from trifluoro(hydroxo)hafnium as a radical, in the gas", "ligands": {"OH": "hydroxo"}, "about": "Each species is calculated as one uncharged molecule in vacuum, in its lowest form found, whatever its form in a real solid, liquid or vapour. Molecules are chosen to fill series, and some have never been made.", "series": ["Loss of F from MF3(OH) as a radical, in the gas", "Loss of X from Hf(OH)X3 as a radical, in the gas", "Loss of F from HfF3Z as a radical, in the gas", "Loss of F from HfFₙ(OH)₄₋ₙ as a radical, in the gas"], "method": {"program": "The DFT code, in Gaussian basis sets, with all electrons and scalar relativity (X2C).", "structures": "Shapes, conformers and spins were searched with the learned potential OrbMol-v2. The lowest few of each spin were then relaxed in PBE0-D3(BJ), which also gave the harmonic vibrations. That used x2c-TZVPPall on C and H, and the energies' basis on other atoms.", "energies": "Single points on those structures, each with a search for lower electronic states, in x2c-TZVPPall (quadruple zeta from K on) with added diffuse functions, and with no counterpoise correction. Open shells are unrestricted, and so is a singlet where that lowers it. Each species has the spin that is lowest in ωB97M-V, which is the main method. ωB97M(2) is a double hybrid. Its second-order term can fail badly for a partly filled d shell, above all in the first row.", "CCSD(T)": "On restricted Hartree–Fock orbitals, in x2c-TZVPPall, plus MP2's change on going to x2c-QZVPPall with added diffuse functions. Hf to Hg instead have cc-pwCVTZ-PP and cc-pwCVQZ-PP, with core potentials. The valence is correlated, with any shells just under it, and the rest is frozen. It isn't extrapolated to a complete basis.", "thermal_terms": "An ideal gas at 1 bar, of rigid rotors with PBE0-D3(BJ)'s unscaled harmonic vibrations. The entropy of modes under about 100 cm⁻¹ is damped by Grimme's formula. Only one conformer counts, so entropies and free energies of floppy molecules are rough. All the methods share these terms, and the spin–orbit shift.", "charges_and_bond_orders": "Intrinsic charges and spin populations come from the DFT code's own form of intrinsic atomic orbitals, and bond orders are Wiberg–Mayer indices in similar orbitals.", "spin_orbit_coupling": "Its shift is that of self-consistent two-component PBE0, in a triple-zeta basis with spin–orbit core potentials on heavy atoms. A light degenerate radical has its first-order lowering instead, and a free F, Cl or Br atom has its hydride's shift plus that lowering (an atom's from the DFT code's built-in PBE atom)."}, "check_against_measurements": "This reaction counts as unchecked, as the check had too few cases like it. On 30 measured transition metals' bond enthalpies (nearly all to F, Cl or methyl, and none of them to Zr or Hf), ωB97M-V is off by a mean of 18 kJ/mol (4.8%), and passes the marks that were set beforehand.", "check_of_the_search": "Of 139 random reactions that were searched again, with 2.5 times the effort and other random starts, 0 of 263 species and 2 of 32 saddles came out over 4 kJ/mol lower. The largest fall in a barrier was 41 kJ/mol (13%). The reaction enthalpies moved by a mean of 0.1 kJ/mol (0.04%). That leaves out 1 whose repeat hadn't ended.", "products_less_reactants": {"enthalpy_at_298_K_kJ_per_mol": {"ωB97M-V": 666.1, "PBE0-D3(BJ)": 649.0, "r²SCAN-D4": 662.0, "ωB97M(2)": 660.5, "CCSD(T)": 673.6}, "agreement": "The 5 values agree on its sign. They span 25 kJ/mol, or 4% of ωB97M-V's.", "its_parts_kJ_per_mol": {"ωB97M-V electronic energy": 670.9, "spin–orbit shift": -1.8, "PBE0-D3(BJ) zero-point energy": -6.4, "heating to 298 K": 3.4}, "PBE0-D3(BJ)_entropy_at_298_K_J_per_mol_K": 144, "ωB97M-V_Gibbs_energy_at_1_bar_kJ_per_mol": {"298 K": 623, "500 K": 595, "700 K": 567}, "D3(BJ)_dispersion's_part_of_PBE0's_value_kJ_per_mol": 1.8}, "the_broken_bond_in_PBE0-D3(BJ)": {"ligand": "F", "distances_Å": {"Hf–F": 1.896}, "bond_order": 0.82, "relaxed_force_constant_N_per_m": 417, "ligand's_intrinsic_charge_e": -0.51, "ligand's_Bader_charge_e": -0.71, "electronic_energy_to_part_the_unrelaxed_fragments_kJ_per_mol": 674, "their_relaxation_afterwards_kJ_per_mol": {"the rest": -21, "the ligand": 0}}, "ceilings_on_the_rate": {"method": "A rough ceiling, as no path was searched: the equilibrium constant, times the rate at which the two products would rejoin if every collision of hard spheres 5 Å across did so, and at most kT/h. A barrier to rejoining, a change of spin or the need to line up makes the real rate lower, perhaps by powers of ten. It's the forward rate alone, in the high-pressure limit, so a small molecule at a reactor's pressure can be far slower, and a surface far faster. The rates aren't checked against measurements, and an error of 10 kJ/mol changes one 8-fold at 300 °C. The methods share their entropies, whose error can be tenfold too, and isn't in the spread.", "200 °C": {"log10_of_the_rate_per_s": {"ωB97M-V": -56.1, "PBE0-D3(BJ)": -54.2, "r²SCAN-D4": -55.7, "ωB97M(2)": -55.5, "CCSD(T)": -57.0}, "spread_across_methods_in_powers_of_ten": 2.7, "in_ωB97M-V": {"set_by": "the products' parting", "ΔH_kJ_per_mol": 666, "log10_of_the_prefactor_of_exp(−ΔH/RT)_per_s": 17.4}}, "300 °C": {"log10_of_the_rate_per_s": {"ωB97M-V": -43.4, "PBE0-D3(BJ)": -41.8, "r²SCAN-D4": -43.0, "ωB97M(2)": -42.9, "CCSD(T)": -44.1}, "spread_across_methods_in_powers_of_ten": 2.2, "in_ωB97M-V": {"set_by": "the products' parting", "ΔH_kJ_per_mol": 666, "log10_of_the_prefactor_of_exp(−ΔH/RT)_per_s": 17.3}}, "400 °C": {"log10_of_the_rate_per_s": {"ωB97M-V": -34.4, "PBE0-D3(BJ)": -33.1, "r²SCAN-D4": -34.1, "ωB97M(2)": -34.0, "CCSD(T)": -35.0}, "spread_across_methods_in_powers_of_ten": 1.9, "in_ωB97M-V": {"set_by": "the products' parting", "ΔH_kJ_per_mol": 666, "log10_of_the_prefactor_of_exp(−ΔH/RT)_per_s": 17.3}}}, "species": [{"species": "HfF3(OH)", "name": "trifluoro(hydroxo)hafnium", "formula": "HF3HfO", "spin": "singlet", "starts_relaxed": {"by the learned potential": 24, "by DFT, until clearly higher": 3}, "in_PBE0-D3(BJ)": {"bonds_to_the_centre": [{"ligand": "F", "count": 3, "distances_Å": {"Hf–F": 1.896}, "bond_order": 0.82, "relaxed_force_constant_N_per_m": 417, "ligand's_intrinsic_charge_e": -0.51}, {"ligand": "OH", "count": 1, "distances_Å": {"Hf–O": 1.889}, "bond_order": 1.07, "relaxed_force_constant_N_per_m": 473, "ligand's_intrinsic_charge_e": -0.37}], "angles_degrees": {"F–Hf–F": [109], "F–Hf–O": [110]}, "centre's_charge_e": {"intrinsic": 1.9, "Bader": 2.79}, "dipole_moment_D": 2.64, "highest_filled_level_eV": -10.31, "orbital_gap_eV": 9.5, "zero_point_energy_kJ_per_mol": 47.4, "entropy_at_298_K_J_per_mol_K": 359, "strongest_harmonic_infrared_bands_[cm⁻¹,km/mol]": [[186, 214], [648, 293], [662, 92], [738, 106], [4035, 281]], "atoms_Å": "Hf 0.000 0.000 0.000; F -0.344 -1.587 -0.978; F -1.639 0.901 0.307; F 0.771 -0.462 1.669; O 1.178 1.114 -0.970; H 1.771 1.668 -1.465"}}, {"species": "HfF2(OH)", "name": "difluoro(hydroxo)hafnium", "formula": "HF2HfO", "spin": "doublet", "⟨S²⟩_in_ωB97M-V": 0.751, "starts_relaxed": {"by the learned potential": 24, "by DFT, until clearly higher": 5}, "in_PBE0-D3(BJ)": {"bonds_to_the_centre": [{"ligand": "F", "count": 2, "distances_Å": {"Hf–F": 1.899}, "bond_order": 0.82, "relaxed_force_constant_N_per_m": 405, "ligand's_intrinsic_charge_e": -0.51}, {"ligand": "OH", "count": 1, "distances_Å": {"Hf–O": 1.893}, "bond_order": 1.09, "relaxed_force_constant_N_per_m": 457, "ligand's_intrinsic_charge_e": -0.37}], "angles_degrees": {"F–Hf–F": [120], "F–Hf–O": [120]}, "centre's_charge_e": {"intrinsic": 1.4, "Bader": 2.17}, "centre's_intrinsic_spin_population": 1.03, "dipole_moment_D": 2.54, "highest_filled_level_eV": -5.55, "orbital_gap_eV": 3.4, "zero_point_energy_kJ_per_mol": 41.0, "entropy_at_298_K_J_per_mol_K": 344, "strongest_harmonic_infrared_bands_[cm⁻¹,km/mol]": [[175, 44], [338, 96], [644, 220], [722, 100], [4031, 251]], "atoms_Å": "Hf 0.000 0.000 0.000; F 0.565 -1.806 -0.166; F 1.156 1.399 -0.561; O -1.701 0.404 0.724; H -2.556 0.604 1.089"}}, {"species": "F", "name": "fluorine atom", "formula": "F", "smiles": "[F]", "spin": "doublet", "⟨S²⟩_in_ωB97M-V": 0.752}], "run_times": ["search over shapes, conformers and spins, with the learned potential OrbMol-v2, 2 runs (5 to 6 atoms): 18 to 27 s each on 4 vCPUs (AMD EPYC).", "PBE0-D3(BJ) relaxations and vibrations, in the DFT code, 3 runs (1 to 6 atoms): 4 to 843 s each on 4 vCPUs (AMD EPYC).", "single points in four functionals, with PBE0's charges and bond orders, in the DFT code, 3 runs (1 to 6 atoms): 3 to 127 s each on 4 vCPUs (AMD EPYC).", "PBE0 single points without and with spin–orbit coupling, in the DFT code, 3 runs (2 to 6 atoms): 3 to 28 s each on 4 vCPUs (AMD EPYC).", "CCSD(T) in a triple-zeta basis, and MP2 in a quadruple-zeta one, in the DFT code, 2 runs (5 to 6 atoms): 43 to 129 s each on 8 vCPUs (AMD EPYC).", "CCSD(T) in a triple-zeta basis, and MP2 in a quadruple-zeta one, in the DFT code (1 atoms): 4 s on 4 vCPUs (AMD EPYC).", "PBE0-D3(BJ) single points of the two unrelaxed fragments, in the DFT code (5 atoms): 14 s on 4 vCPUs (AMD EPYC)."]}